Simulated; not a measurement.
{"formula": "SrF", "space_group": "Fddd", "property": "band gap", "method": {"name": "HSE06, without phonons or spin–orbit coupling", "program": "dft", "known_error": "In our tests HSE06 closed several narrow gaps, of up to 0.3 eV, and an optical one of 0.75 eV. A zero can also be false where the real crystal has a lower symmetry."}, "notes": ["The calculation keeps the crystal's symmetry, so it could miss a gap that needs orbitals or charges to order, or atoms to pair."], "structure": {"origin_choice": 2, "cell": {"a": 8.126, "b": 8.962, "c": 11.636}, "sites": [["Sr", "16f", 0.125, 0.3508, 0.125], ["F", "16g", 0.125, 0.125, 0.2513]], "relaxed_in": "r²SCAN", "starting_structure": "a calculated one from the Alexandria database"}, "values": {"band_gap_eV": 0.0}, "ground_state": {"method": "r²SCAN", "program": "dft", "energy_above_hull_meV_per_atom": 83, "band_gap_eV": 0.0, "magnetic_order": "none"}, "notes_on_the_results": {"notes": ["The valence and conduction bands overlap, by at least 0.54 eV."]}, "run_times": {"this_property": ["HSE06 single point with band energies (8 atoms, 75 k-points, bands at 5 k-points): 10 s on 16 vCPUs (AMD EPYC)."]}}